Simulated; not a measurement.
{"formula": "SnO", "space_group": "P4/nmm", "property": "dilute substitutional solute", "of": {"solute": "Sr", "on_the_site_of": "Sn"}, "method": {"name": "r²SCAN+rVV10 supercell, relaxed in a fixed cell and corrected for its strain", "program": "dft", "known_error": "In pure non-magnetic metals, plain r²SCAN missed 22 measured heats of solution by 0.13 eV on average and up to 0.5, 32 changes of volume by 0.6 Å³ and up to 3.8, with transition metals' the worst, and 18 bindings with a vacancy by 0.07 eV and up to 0.2, and all three heats at saturation were 0.3 to 0.7 eV too high; no compound was checked."}, "notes": ["One atom of Sr took the place of one of Sn in a supercell of 64 atoms that repeats every 10.7 Å, and the atoms were relaxed in the fixed cell.", "No site between the atoms was calculated. Each relaxation kept its starting symmetry, so a lower form with less would have been missed. Zero-point motion and the entropy of vibrations are left out.", "The values leave out spin–orbit coupling."], "caution": "Some of these results are doubtful; see the notes after them.", "values": {"replaces": "Sn", "heat_of_solution_from_its_element_eV": -3.14, "chemical_potential_of_the_replaced_atom_for_that_heat_from_its_element_eV": 0.0, "heat_of_solution_at_saturation_eV": 0.9, "change_of_volume_Å3_per_solute_atom": 5.1, "strongest_binding_with_a_neighbouring_vacancy_eV": null}, "structure": {"origin_choice": 2, "cell": {"a": 3.794, "c": 4.767}, "sites": [["Sn", "2c", 0.25, 0.25, 0.2403], ["O", "2a", 0.75, 0.25, 0]], "relaxed_in": "r²SCAN+rVV10", "starting_structure": "a measured one from the Crystallography Open Database"}, "ground_state": {"method": "r²SCAN+rVV10", "program": "dft", "energy_above_hull_meV_per_atom": 39, "magnetic_order": "none"}, "notes_on_the_results": {"notes": ["With a vacancy of Sn at 3.65 Å, a check fails. The electrons or holes that it frees crowd the bands of so small a supercell, which can make its energy far too high. So any figure below for the binding energy is only as calculated, and doesn't count as a value.", "Its heat of solution on Sn is −3.14 eV, counted from fcc Sr (space group Fm-3m, ferromagnetic in r²SCAN+rVV10, unlike the real metal; the moments lower it by about 8 meV per atom), so dissolving it gives off heat. That is for the growth of the host that favours the solute most, with a chemical potential, counted from the element at 0 K, of 0.00 eV for Sn, in equilibrium with solid SnO₂ from the Materials Project. At saturation the heat on Sn is 0.90 eV, with chemical potentials, counted from the elements at 0 K, of −4.04 eV for Sr and 0.00 eV for Sn, in equilibrium with elemental Sn and solid SrSnO₃ from the Materials Project. The higher that is, the less dissolves there. The other elements' sites weren't calculated, and may be cheaper. The host lies 39 meV per atom above its competing phases, which set the chemical potentials. Its own atoms' are on average that much higher, and one element's may be several times that, which would shift the heats.", "Relaxing moves the nearest atoms: 4 O by 0.12 Å outwards on average. By the cell's stress and the host's bulk modulus, each atom of Sr would swell the crystal by 5.1 Å³, or 30% of a mean atom's volume. No moment was put on the solute.", "Its binding energy with a vacancy of Sn at 3.65 Å is 0.05 eV, so they attract. There the Sr, which is on Sn, moves 0.19 Å towards the empty site. With other neighbours it is −0.21 eV for O at 2.22 Å, −0.48 eV for Sn at 3.79 Å and −0.64 eV for Sn at 3.53 Å. Each is counted from the solute and the vacancy in cells of their own, with every cell corrected for its strain. A lone vacancy takes 1.37 eV on O and 1.63 eV on Sn, in the growth for which the heat of solution is given.", "Only the neutral solute was calculated. The host's bands only touch or overlap slightly, so the real crystal may have a gap, and a charged solute may then cost less.", "The remaining notes are on the crystal's structure and ground state.", "Only estimates put some other structures of this formula higher, so one may still be lower. They rest partly on a stored DFT result in the DFT code's r²SCAN+rVV10, and partly on structures that a learned potential relaxed, and DFT didn't.", "The ground state's bands, in r²SCAN+rVV10, touch or overlap only slightly, and that functional can close a real gap."]}, "run_times": {"this_property": ["Choice of a supercell: 3 s on 16 vCPUs (AMD EPYC).", "r²SCAN+rVV10 single point, 3 runs (4 atoms, 576 k-points): 5 s each on 4 vCPUs, summing to 15 s.", "r²SCAN+rVV10 single point, 14 runs: from 34 s to 94 s (both of those: 63 atoms, 16 k-points, spin-polarised) on 16 vCPUs, summing to 13 min.", "r²SCAN+rVV10 relaxation in a fixed cell, 14 runs (16 k-points): from 28 s (64 atoms, 4 steps) to 76 s (63 atoms, 7 steps) on 16 vCPUs (AMD EPYC), summing to 12 min.", "Together these used 6.6 vCPU-hours.", "Its runs, timed or not, include those on the perfect crystal, but not any shared ones behind its elements' energies and its competing phases."]}}